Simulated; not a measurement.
{"formula": "Li2CdGeS4", "space_group": "Pmn2_1", "property": "an insulator's optical gap, which is its quasiparticle gap less the exciton's binding", "method": {"name": "G₀W₀ with the Wannier–Mott model, starting from the crystal as relaxed in r²SCAN", "program": "dft", "as_run": ["Optical gap by G₀W₀, with the Wannier–Mott model in place of the Bethe–Salpeter equation, in the DFT code, from r²SCAN's states on its structure from r²SCAN. Spin–orbit coupling, phonons and the ions' screening are left out."], "by_quantity": ["optical gap: G₀W₀ and the Wannier–Mott model, for the lowest exciton, which may be dark or indirect; with the binding by the Wannier–Mott model"], "in_general": "The lowest singlet exciton's binding energy is taken off G₀W₀'s gap from r²SCAN, which copper can make 1 eV too low. Spin–orbit coupling, phonons and the ions' screening are left out. The result missed 45 measured optical gaps above 3 eV by 0.4 eV on average, against HSE06's 0.8. It was 0.3 eV too high in d⁰ and f⁰ oxides under 5 eV, probably partly because our basis is incomplete, and averaged 0.3 too low above 5 eV. The DFT code calculates the quasiparticle levels and solves the equation. Our own scripts extrapolate both in k-points and basis, subtract the binding from the gap, and use the Wannier–Mott formula for an exciton that is too wide.", "caveats": ["No parameter was fitted to measurement, but r²SCAN is G₀W₀'s usual start here because it came nearest to measured gaps in tests, which may have included this crystal."]}, "notes": ["Optical gap by G₀W₀, with the Wannier–Mott model in place of the Bethe–Salpeter equation, in the DFT code, from r²SCAN's states on its structure from r²SCAN. Spin–orbit coupling, phonons and the ions' screening are left out."], "caution": "Some of these results are doubtful; see the notes after them.", "values": {"optical_gap_by_G₀W₀_and_the_Wannier–Mott_model_in_eV": "3.94 (with the binding by the Wannier–Mott model)", "energy_of_the_lowest_direct_exciton_by_G₀W₀_and_the_Wannier–Mott_model_in_eV": 3.94, "excess_of_the_least_direct_gap_over_the_band_gap_by_G₀W₀_before_the_exciton_in_eV": 0, "binding_energy_of_the_exciton_that_the_optical_gap_counts_in_eV": "0.15 (by the Wannier–Mott model)", "band_gap_by_G₀W₀_before_the_exciton_in_eV": 4.09, "is_found_to_have_a_dark_or_weak_lowest_exciton_with_no_bright_line_within_0.4_eV_(counted_as_no_if_its_brightness_isn't_calculated)": false}, "structure": {"cell": {"a": 7.775, "b": 6.856, "c": 6.403}, "sites": [["Li", "4b", 0.2462, 0.1703, 0], ["Cd", "2a", 0, 0.3513, 0.4987], ["Ge", "2a", 0, 0.6738, 1.001], ["S", "2a", 0, 0.365, 0.8981], ["S", "2a", 0, 0.6926, 0.3473], ["S", "4b", 0.2289, 0.8319, 0.8797]], "relaxed_in": "r²SCAN", "starting_structure": "a measured one from the Crystallography Open Database"}, "notes_on_the_results": {"notes": ["Band gap by G₀W₀: 4.09 eV, direct, at Γ.", "The exciton is too wide for the equation's k-meshes, so its binding there isn't settled. The Wannier–Mott model stands in, with r²SCAN's masses and an electronic permittivity of 4.55 by perturbation theory. It gives a binding energy of 0.15 eV. The exciton's brightness isn't calculated.", "Optical gap: 3.94 eV, with a numerical error of about 0.09 eV."], "on_the_method": {"caveats": ["The exciton is too wide for the equation's k-meshes, so its binding there isn't settled. The Wannier–Mott model stands in, with r²SCAN's masses and an electronic permittivity of 4.55 by perturbation theory. It gives a binding energy of 0.15 eV."], "uncertainty_of_the_calculation": {"optical gap": "0.09 eV"}}}, "run_times": {"this_calculation": ["G₀W₀@r²SCAN quasiparticle energies with their ground state, 4 runs (16 atoms): from 11 s (2 k-points, 839 bands, 100 eV screening cutoff) to 61 s (2 k-points, 1,707 bands, 165 eV screening cutoff) on 4 vCPUs (AMD EPYC), summing to 2.6 min.", "G₀W₀@r²SCAN quasiparticle energies with their ground state, 2 runs (16 atoms): 31 s (16 k-points, 839 bands, 100 eV screening cutoff) and 47 s (2 k-points, 3,313 bands, 260 eV screening cutoff) on 16 vCPUs (AMD EPYC).", "r²SCAN single point with band energies, 2 runs (16 atoms): 18 s (36 k-points, bands at 2 k-points) and 39 s (120 k-points, bands at 12 k-points) on 4 vCPUs (Intel Xeon).", "r²SCAN single point with band energies (16 atoms, 120 k-points, bands at 53 k-points): 8 s on 16 vCPUs (AMD EPYC).", "r²SCAN DFPT permittivity and Born charges with their ground state (16 atoms, 72 k-points, 288-point k-mesh for the field's response in a reduced basis): 90 s on 16 vCPUs (AMD EPYC).", "BSE@r²SCAN singlet and triplet excitons with their ground state and RPA screening, 4 runs (16 atoms, 10 valence and 3 conduction bands, 274 empty bands in the screening, 50 eV screening cutoff): from 27 s (3×3×3 k-mesh) to 16 min (108 k-points) on 16 vCPUs, summing to 18 min.", "Together these used 5.8 vCPU-hours."]}}